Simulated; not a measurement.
{"material": "amorphous Y₀.₉Hf₀.₁O₁.₅₅ on SiGe₃", "family": "amorphous insulators on silicon, germanium and other cubic channels", "design": {"channel": "SiGe3", "host": "Y", "guest": "Hf", "share": 0.1, "nitrogen": 0}, "what": "one cell of amorphous Y₀.₉Hf₀.₁O₁.₅₅", "formula": "Hf4Y36O62", "method": "Quenched from the melt with the learned potential PET-MAD, which also gave the vibrations, and relaxed with its cell in r²SCAN (our DFT code). The gap with vibrations is from one snapshot, so its difference from the gap at rest is noisy. A gap is at Γ. It passes over one filled level for every 20 anions, and up to as many empty ones that are spread over fewer than ten atoms. The optical permittivity is from r²SCAN in VASP.", "check_against_measurements": {"summary": "This method failed its check, against internal photoemission from one group on 12 channels and photoemission from seven groups on silicon. Between channels, a change in the insulator's conduction edge over the channel's valence edge was 0.68 eV off (root mean square), where 0.5 was allowed and predicting no change gives 0.70. A change of insulator was 0.69 eV off for electrons, against 0.64, and 0.87 for holes, against 0.92. Without silica, both were about twice as far off as predicting no change. Against internal photoemission, the conduction edges of insulators other than silica lay 0.5 eV too low on silicon, on average, and 0.5 eV too high on germanium. Barriers for holes were 0.7 eV too high on average, and Al₂O₃'s and HfO₂'s on silicon 0.9 to 2.3 eV too high. Nine of the alloy channels weren't compared, SiGe among them. The channel's gap, which the barrier for electrons subtracts, is unchecked, as are the density, the permittivity and the bonds.", "properties": {}}, "caveats": ["By our own rule, a cell is partly crystallised if its cations' strongest Bragg peak is over half a perfect crystal's. Glassy ones have 0.15 to 0.4 of it, and some lie between.", "The hybrid's gaps of these glasses can miss those of real films by about 2 eV either way. Silica's is 9.9 eV against a measured 8.9 (Afanas'ev and Stesmans, 2000)."], "quench_ps": 13.8, "partly_crystallised": false, "density_g_cm3": 5.334, "optical_permittivity_zz": 3.805, "gap_ev": {"r2scan": 4.326, "hse06": 5.3, "dielectric_dependent_pbe0": 6.146, "dielectric_dependent_pbe0_with_vibrations": 5.97}, "cations": {"Hf": {"anions_around": 5.25, "median_bond_angstrom": 2.053}, "Y": {"anions_around": 6.278, "median_bond_angstrom": 2.286}}, "largest_force_left_ev_angstrom": 0.038, "structure_from_learned_potential": {"lattice_angstrom": [[11.532, 0.0, 0.0], [0.0, 11.532, 0.0], [0.0, 0.0, 11.532]], "sites_fractional": [["O", 0.2143, 0.698, 0.0341], ["Y", 0.5679, 0.4761, 0.1473], ["Y", 0.5067, 0.2308, 0.6843], ["Y", 0.9014, 0.4159, 0.106], ["O", 0.1412, 0.0465, 0.3636], ["O", 0.64, 0.141, 0.565], ["O", 0.0764, 0.5031, 0.1136], ["Y", 0.5701, 0.8753, 0.1968], ["Y", 0.9496, 0.174, 0.9861], ["Y", 0.2424, 0.1579, 0.4884], ["O", 0.2627, 0.5525, 0.294], ["O", 0.8589, 0.222, 0.3693], ["Y", 0.1519, 0.4771, 0.4402], ["Y", 0.2141, 0.3772, 0.1839], ["O", 0.7471, 0.5195, 0.1006], ["O", 0.4014, 0.3607, 0.2484], ["O", 0.3625, 0.8075, 0.5733], ["O", 0.595, 0.1984, 0.3183], ["Y", 0.4257, 0.4428, 0.4294], ["O", 0.5669, 0.066, 0.1242], ["Y", 0.8076, 0.9023, 0.4877], ["Hf", 0.6544, 0.6133, 0.3768], ["O", 0.5967, 0.3813, 0.804], ["O", 0.8699, 0.1114, 0.8289], ["O", 0.3792, 0.8965, 0.0867], ["Y", 0.4337, 0.4247, 0.8987], ["O", 0.9373, 0.7264, 0.1439], ["Y", 0.907, 0.6123, 0.5052], ["O", 0.9199, 0.0652, 0.1446], ["Y", 0.7338, 0.0585, 0.7131], ["O", 0.2806, 0.3865, 0.0114], ["O", 0.3746, 0.12, 0.3312], ["Y", 0.2793, 0.9743, 0.2324], ["O", 0.7668, 0.8715, 0.6774], ["O", 0.982, 0.7931, 0.5562], ["O", 0.6074, 0.6817, 0.2189], ["O", 0.1227, 0.301, 0.3626], ["Y", 0.2136, 0.3743, 0.6916], ["O", 0.5789, 0.8221, 0.987], ["O", 0.2991, 0.5213, 0.7998], ["O", 0.311, 0.1524, 0.1121], ["Y", 0.3721, 0.6565, 0.6871], ["Y", 0.6928, 0.3088, 0.4449], ["O", 0.7867, 0.2488, 0.1051], ["Y", 0.2422, 0.2071, 0.9349], ["O", 0.3238, 0.0329, 0.8737], ["Hf", 0.941, 0.8951, 0.184], ["O", 0.7733, 0.727, 0.4294], ["O", 0.6732, 0.9654, 0.3592], ["Hf", 0.458, 0.2065, 0.1921], ["O", 0.3001, 0.3351, 0.5218], ["O", 0.511, 0.6241, 0.4625], ["Y", 0.1599, 0.5337, 0.9389], ["O", 0.4806, 0.5656, 0.012], ["O", 0.8109, 0.331, 0.639], ["O", 0.4318, 0.8857, 0.3294], ["O", 0.0241, 0.5963, 0.8315], ["O", 0.7554, 0.4999, 0.4742], ["O", 0.9475, 0.9232, 0.3537], ["Y", 0.3527, 0.7258, 0.4106], ["O", 0.8702, 0.361, 0.9284], ["O", 0.0624, 0.8757, 0.8126], ["O", 0.1129, 0.2059, 0.6334], ["O", 0.5339, 0.3119, 0.0505], ["O", 0.4002, 0.0969, 0.5846], ["Y", 0.5205, 0.0507, 0.435], ["Y", 0.1154, 0.6662, 0.2063], ["Y", 0.9317, 0.7472, 0.7655], ["Y", 0.4991, 0.0042, 0.9429], ["O", 0.1001, 0.0861, 0.9164], ["O", 0.1113, 0.9097, 0.132], ["Y", 0.1853, 0.8992, 0.9497], ["Y", 0.7369, 0.1023, 0.2182], ["O", 0.5496, 0.3735, 0.5598], ["Y", 0.7587, 0.7104, 0.0694], ["O", 0.0227, 0.5846, 0.3615], ["Y", 0.6899, 0.2799, 0.9375], ["O", 0.8344, 0.5892, 0.6869], ["O", 0.0385, 0.4415, 0.5918], ["Y", 0.9494, 0.252, 0.5449], ["Y", 0.0191, 0.1672, 0.2765], ["O", 0.6066, 0.1429, 0.8408], ["Y", 0.6405, 0.784, 0.7961], ["O", 0.3526, 0.2791, 0.7902], ["O", 0.9032, 0.061, 0.5853], ["O", 0.1042, 0.3541, 0.8444], ["O", 0.7968, 0.7419, 0.8939], ["O", 0.5534, 0.6296, 0.7311], ["O", 0.1732, 0.9791, 0.5919], ["Y", 0.6696, 0.4913, 0.663], ["O", 0.3338, 0.7906, 0.8279], ["O", 0.2924, 0.5696, 0.5351], ["O", 0.7651, 0.893, 0.1508], ["Y", 0.9398, 0.4401, 0.7678], ["Y", 0.3993, 0.7293, 0.9947], ["Hf", 0.0917, 0.8976, 0.4623], ["O", 0.1875, 0.8072, 0.3509], ["O", 0.0546, 0.2692, 0.1218], ["Y", 0.0364, 0.0468, 0.7307], ["O", 0.601, 0.4491, 0.329], ["O", 0.5393, 0.9404, 0.7613], ["Y", 0.3512, 0.9461, 0.6969]]}, "structure_after_r2scan": {"lattice_angstrom": [[11.572, -0.273, 0.063], [-0.273, 11.573, 0.267], [0.063, 0.267, 11.418]], "sites_fractional": [["O", 0.207, 0.6965, 0.0249], ["Y", 0.5551, 0.482, 0.1493], ["Y", 0.5058, 0.2249, 0.6922], ["Y", 0.8868, 0.4317, 0.1016], ["O", 0.1467, 0.0475, 0.3617], ["O", 0.6377, 0.1444, 0.5685], ["O", 0.0711, 0.4987, 0.1145], ["Y", 0.571, 0.8817, 0.197], ["Y", 0.9618, 0.1938, 0.9756], ["Y", 0.2444, 0.1556, 0.4905], ["O", 0.2652, 0.5605, 0.2849], ["O", 0.8605, 0.2185, 0.3657], ["Y", 0.1524, 0.4791, 0.4385], ["Y", 0.2176, 0.3863, 0.1852], ["O", 0.7394, 0.5283, 0.1129], ["O", 0.4014, 0.3584, 0.2481], ["O", 0.3674, 0.8097, 0.5698], ["O", 0.6004, 0.2005, 0.3188], ["Y", 0.4266, 0.4425, 0.4327], ["O", 0.5778, 0.0739, 0.1236], ["Y", 0.8077, 0.9047, 0.4911], ["Hf", 0.6534, 0.6168, 0.3731], ["O", 0.5991, 0.3785, 0.8042], ["O", 0.8734, 0.1174, 0.8293], ["O", 0.3828, 0.8881, 0.0954], ["Y", 0.4365, 0.4316, 0.8906], ["O", 0.9316, 0.7306, 0.1401], ["Y", 0.9053, 0.6186, 0.4977], ["O", 0.9243, 0.0684, 0.139], ["Y", 0.7329, 0.0616, 0.7154], ["O", 0.2851, 0.3905, 0.0106], ["O", 0.3772, 0.12, 0.3344], ["Y", 0.2854, 0.9743, 0.234], ["O", 0.7575, 0.8732, 0.6792], ["O", 0.977, 0.7934, 0.5593], ["O", 0.594, 0.686, 0.2172], ["O", 0.1167, 0.304, 0.362], ["Y", 0.2088, 0.3602, 0.6961], ["O", 0.5784, 0.8307, 0.9892], ["O", 0.2919, 0.5133, 0.793], ["O", 0.3401, 0.1303, 0.1017], ["Y", 0.3741, 0.6533, 0.6823], ["Y", 0.6949, 0.3103, 0.4503], ["O", 0.8013, 0.2572, 0.1088], ["Y", 0.2425, 0.2016, 0.9521], ["O", 0.318, 0.0211, 0.8736], ["Hf", 0.9384, 0.8985, 0.1836], ["O", 0.7755, 0.7319, 0.4217], ["O", 0.6747, 0.9702, 0.366], ["Hf", 0.4675, 0.2072, 0.1948], ["O", 0.2935, 0.3361, 0.5223], ["O", 0.5153, 0.6249, 0.4676], ["Y", 0.156, 0.5282, 0.9334], ["O", 0.4843, 0.5722, 0.0022], ["O", 0.8136, 0.3262, 0.6257], ["O", 0.4361, 0.8928, 0.3318], ["O", 0.0204, 0.5902, 0.8278], ["O", 0.7531, 0.5044, 0.471], ["O", 0.9508, 0.9272, 0.3531], ["Y", 0.3555, 0.7262, 0.407], ["O", 0.8597, 0.3745, 0.9249], ["O", 0.0555, 0.8693, 0.8169], ["O", 0.1126, 0.1981, 0.6332], ["O", 0.5369, 0.3211, 0.0527], ["O", 0.3984, 0.0989, 0.5871], ["Y", 0.5208, 0.0487, 0.4407], ["Y", 0.11, 0.6718, 0.1989], ["Y", 0.9247, 0.7392, 0.7663], ["Y", 0.4931, 0.0065, 0.947], ["O", 0.098, 0.0815, 0.9171], ["O", 0.113, 0.9013, 0.1375], ["Y", 0.1774, 0.8955, 0.9528], ["Y", 0.745, 0.1082, 0.2263], ["O", 0.5476, 0.3705, 0.5623], ["Y", 0.7495, 0.7186, 0.0703], ["O", 0.0251, 0.5868, 0.3607], ["Y", 0.6863, 0.2786, 0.9444], ["O", 0.8356, 0.5841, 0.6809], ["O", 0.0459, 0.4316, 0.5938], ["Y", 0.9533, 0.2487, 0.5375], ["Y", 0.0261, 0.1636, 0.2721], ["O", 0.6082, 0.1439, 0.8453], ["Y", 0.6257, 0.7862, 0.7996], ["O", 0.3524, 0.2761, 0.798], ["O", 0.9003, 0.0605, 0.5865], ["O", 0.0905, 0.3406, 0.8532], ["O", 0.7821, 0.7325, 0.8892], ["O", 0.5498, 0.6219, 0.7334], ["O", 0.1729, 0.9749, 0.5927], ["Y", 0.6637, 0.4962, 0.6602], ["O", 0.3508, 0.7792, 0.825], ["O", 0.2942, 0.5705, 0.5289], ["O", 0.7645, 0.8927, 0.1551], ["Y", 0.935, 0.4357, 0.7572], ["Y", 0.3961, 0.728, 0.002], ["Hf", 0.0949, 0.8964, 0.4618], ["O", 0.1905, 0.8071, 0.3564], ["O", 0.0995, 0.2456, 0.1124], ["Y", 0.0324, 0.0434, 0.7349], ["O", 0.5971, 0.4536, 0.3314], ["O", 0.538, 0.9494, 0.7607], ["Y", 0.3496, 0.9402, 0.6987]]}, "run_times": ["r²SCAN and HSE06 on the channel's crystal in our DFT code (8 atoms): 227 s on 16 vCPUs (AMD EPYC).", "melt, quench and vibrations of the glass with PET-MAD, 6 runs (102 atoms): 1,525 to 1,653 s each on 4 vCPUs (AMD EPYC).", "r²SCAN relaxation of the glass in our DFT code, 6 runs (102 atoms): 103 to 610 s each on 16 vCPUs (AMD EPYC, Intel Xeon).", "levels of the glass in our DFT code, once with HSE06 and twice with dielectric-dependent PBE0, 6 runs (102 atoms): 237 to 523 s each on 16 vCPUs (AMD EPYC).", "melt and quench of the insulator on the channel with PET-MAD, 10 runs (224 atoms): 511 to 1,860 s each on 16 vCPUs (AMD EPYC, Intel Xeon).", "r²SCAN relaxation of the stack in our DFT code, 10 runs (224 atoms): 232 to 543 s each on 16 vCPUs (AMD EPYC, Intel Xeon)."]}